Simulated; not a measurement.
{"formula": "CsNaTlAs", "space_group": "Imm2", "property": "relaxed structure and formation energy", "method": {"name": "r²SCAN+rVV10", "program": "dft"}, "notes": ["A learned potential took the relaxation's first steps, and DFT finished it. No distortion of lower symmetry was looked for, except any that an order of spins or orbitals brings, so the crystal may be unstable against one.", "The values with spin–orbit coupling rest on a further run, with no atom moved. All the others leave it out.", "The hull is built from a list of measured and predicted phases of these elements, in the same method. Most of those were relaxed by a learned potential and then loosely by DFT, which in a few left the potential's cell as it was.", "Without spin–orbit coupling, which lowers free atoms of Tl, Pb, Bi and Po, the cohesive energy is too high.", "The formation energy is relative to bcc Cs, bcc Na, hcp Tl and grey As.", "Our list of phases has no other structure of this formula, so none was compared."], "caution": "Some of these results are doubtful; see the notes after them.", "values": {"formation_energy_eV_per_atom": -0.376, "energy_above_hull_meV_per_atom": 89, "cohesive_energy_eV_per_atom": 2.21, "band_gap_eV": 0.16, "gap_is_direct": false, "least_direct_gap_eV": 0.45, "density_g_per_cm3": 4.95, "volume_Å3_per_atom": 36.48, "magnetic_order": "none", "formation_energy_with_spin_orbit_eV_per_atom": -0.386, "band_gap_with_spin_orbit_eV": 0.15, "least_direct_gap_with_spin_orbit_eV": 0.46, "dimensions_of_bonding": 3, "is_polar": true, "nearest_neighbours_Å": {"Tl–As": 2.8, "Na–As": 2.89, "Cs–As": 3.58}, "neighbours": {"Cs": "2 As at 3.58 Å (77° apart) [2 more As at 4.15 Å]", "Na": "2 As at 2.89 Å (146° apart) and 1 Tl at 3.36 Å", "Tl": "2 As at 2.80 Å (106° apart) and 1 Na at 3.36 Å", "As": "2 Tl at 2.80 Å, 2 Na at 2.89 Å and 2 Cs at 3.58 Å [AsTl₂Na₂Cs₂ octahedron, angles 77 to 106°]"}, "shortest_distances_of_other_pairs_Å": {"Cs–Tl": 3.83, "Cs–Na": 3.95}, "lowest_mixture_of_other_formulas": [{"formula": "Cs2NaTlAs2", "space_group": "Ibam", "share_of_atoms": 0.6, "formation_energy_eV_per_atom": -0.547, "structure_is_from": "our own calculations"}, {"formula": "Na3As", "space_group": "P6_3/mmc", "share_of_atoms": 0.2, "formation_energy_eV_per_atom": -0.544, "structure_is_from": "the Materials Project"}, {"formula": "CsTl4", "space_group": "I4/mmm", "share_of_atoms": 0.136, "formation_energy_eV_per_atom": -0.118, "structure_is_from": "Alexandria"}, {"formula": "Cs5Tl9", "space_group": "P-62m", "share_of_atoms": 0.064, "formation_energy_eV_per_atom": -0.197, "structure_is_by_analogy": true}], "energy_above_that_mixture_meV_per_atom": 89}, "structure": {"cell": {"a": 4.477, "b": 5.533, "c": 11.784}, "sites": [["Cs", "2a", 0, 0, 0], ["Na", "2a", 0, 0, 0.3352], ["Tl", "2a", 0, 0, 0.6202], ["As", "2b", 0, 0.5, 0.2629]], "relaxed_in": "r²SCAN+rVV10", "before_relaxation": {"source": "a calculated one from the Alexandria database", "space_group": "Imm2", "cell": {"a": 4.636, "b": 5.602, "c": 11.999}, "sites": [["Cs", "2a", 0, 0, 0], ["Na", "2a", 0, 0, 0.338], ["Tl", "2a", 0, 0, 0.6285], ["As", "2b", 0, 0.5, 0.268]]}}, "notes_on_the_results": {"notes": ["With a gap as narrow as this crystal's, r²SCAN+rVV10 can put the wrong valley lowest, as it does in Ge.", "No moments survive from a start with parallel spins.", "The band gap is indirect, from a point near k = (0, 0.2, 1) to the zone-boundary point k = (0.5, 0.5, 0). The least direct gap lies at the zone-boundary point k = (0, 0, 1). Here k is in the reciprocal axes of the conventional cell.", "Spin–orbit coupling changes the gap by at most a third, and on average narrows the direct gaps by under a third of the least one, so the bands are taken not to be inverted by it.", "In r²SCAN+rVV10, a gap as narrow as this crystal's is often half the real one, or less."], "on_the_method": {"known_error": "On compounds with a large volume per atom in our tests, it missed measured formation enthalpies by 0.06 eV per atom and volumes by 1.7% on average. Its competing phases and elements may have used any of our builds. Put on one zero, their energies agreed within 0.13 meV per atom in nine of ten, but about one magnetic run in fifty ended in another state."}}, "run_times": {"relaxation_and_ground_state": ["The learned potential PET-MAD, first guess at the structure, which DFT may not use (4 atoms): 12 s on 4 vCPUs (AMD EPYC).", "r²SCAN+rVV10 single point, 4 runs (4 atoms): from 8 s (96 k-points) to 22 s (75 k-points, spin-polarised) on 4 vCPUs (Intel Xeon), summing to 59 s.", "r²SCAN+rVV10 relaxation (4 atoms, 120 k-points, 7 steps): 28 s on 4 vCPUs (Intel Xeon).", "r²SCAN+rVV10 relaxation (4 atoms, 320 k-points, 3 steps): 10 s on 16 vCPUs (Intel Xeon).", "r²SCAN+rVV10 single point with band energies, 3 runs (4 atoms, 147 k-points): from 13 s (bands at 17 k-points) to 28 s (bands at 151 k-points) on 4 vCPUs (Intel Xeon), summing to 62 s.", "r²SCAN+rVV10+SOC single point with band energies (4 atoms, 96 k-points, bands at 10 k-points): 31 s on 4 vCPUs (Intel Xeon).", "r²SCAN+rVV10+SOC single point with band energies (4 atoms, 96 k-points, with a search for the band edges over many further k-points): 13 s on 16 vCPUs (Intel Xeon).", "Together these used 19 vCPU-minutes."]}}